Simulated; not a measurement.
{"formula": "CoCrS2", "space_group": "P-4m2", "property": "magnetocrystalline anisotropy and orbital moments", "method": {"name": "r²SCAN with spin–orbit coupling, in the projected form, by second variation, summed by tetrahedra", "program": "dft", "known_error": "On 20 ferromagnetic metals in our tests, given their measured structures and orders, it had the measured easy direction for 16 and the anisotropy constant within a factor of two for 10, but another order can reverse its sign. r²SCAN has no unique form for spins that can tilt. On 60 random magnets with small cells, in the DFT code but with smearing, older PAW data and coarser k-meshes, the spin–orbit part in its multicollinear form, which we trust less, differed from the projected form's by a median of 21%, and had the other sign for 6. In the projected form, second variation came within 10% of self-consistent runs for 56 of the 58 of those that had both."}, "notes": ["In the calculated order, spins are opposed in all of the Co–Cr pairs at 2.66 Å and in none of the Co–Co pairs at 3.76 Å. The real crystal's pattern can be another.", "The anisotropy is for 0 K, and includes the dipolar energy. We haven't tested the orbital moments against measurements.", "The remaining notes are on the crystal's structure and ground state.", "Without a U, r²SCAN+rVV10 can turn an insulating sulfide or selenide with moments into a metal, as r²SCAN did GaV₄S₈ in our tests, though most such metals had no gap in HSE06 either.", "r²SCAN+rVV10 can give a metal moments that are too large, or that the real one lacks, and can choose the wrong order.", "r²SCAN puts the magnetic metals Cr, Fe and Co too low in energy beside many of their compounds, so this crystal's energy above the hull may be too high."], "caution": "The crystal's structure or ground state is in some doubt; see the notes after the results.", "structure": {"cell": {"a": 3.764, "c": 5.053}, "sites": [["Co", "1a", 0, 0, 0], ["Cr", "1b", 0.5, 0.5, 0], ["S", "2g", 0, 0.5, 0.2491]], "relaxed_in": "r²SCAN+rVV10", "starting_structure": "a calculated one from the Alexandria database"}, "values": {"anisotropy_constant_MJ_per_m3": -0.63, "anisotropy_energy_meV_per_magnetic_atom": -0.14, "easy_plane_at_right_angles_to": "c", "direction_is_clear_of_the_k_point_error": true, "orbital_moments_μB": {"spins along c": {"Co": 0.067, "Cr": 0.008, "S": 0.003}, "spins along a": {"Co": 0.078, "Cr": -0.006, "S": 0.002}}}, "ground_state": {"method": "r²SCAN+rVV10", "program": "dft", "energy_above_hull_meV_per_atom": 213, "magnetic_order": "antiferromagnetic", "kind_of_order_is_decided_in_this_method": false}, "notes_on_the_results": {"notes": ["Spin–orbit coupling is added to the collinear state by second variation. In r²SCAN the spin moments within atomic spheres are Co ±1.74, Cr ±2.63, S ±0.13 μB. The magnetic atoms are taken to be those of Co and Cr.", "The spins lie in the plane at right angles to c. Along c they cost 0.141 meV per magnetic atom more, so K = −0.63 MJ/m³, to within about 0.02 from the k-points and how they are summed.", "In meV per magnetic atom, the energy along a less that along c is made of −0.163 from spin–orbit coupling in second variation with smearing, −0.002 from removing the smearing and +0.024 from the dipolar fields between the atoms (without a sample's shape). Half the change in each element's spin–orbit energy is Co −0.170, Cr +0.003, S +0.009. That splits what two elements cause together equally between them, and would add up to the first part if second order were exact.", "Orbital moments are means over a site's atoms, projected on orthogonalised (Löwdin) atomic orbitals, in second variation, and positive where parallel to the atom's spin.", "The dipolar part is summed over the spin density of the run without spin–orbit coupling. It leaves out each atom's field on itself, taking an atom to be all the points that lie nearest to it. With touching spheres as the atoms, it would be +0.027 meV per magnetic atom, in place of +0.024.", "In its projected form, r²SCAN sees the spin density only along the direction that is being tested, so a tilt of the spins away from that direction has no exchange field.", "The finest k-mesh has 2,304 points. The directions' energies are summed on it by tetrahedra, which have no smearing but converge more slowly with the k-mesh. The density, the spin and orbital moments and the elements' shares have a Gaussian smearing of 0.1 eV. The PAW data and the cutoff, of 561 eV, are the defaults of the DFT code.", "The remaining notes are on the crystal's structure and ground state.", "The magnetic order is undecided, since the lowest states are too close to rank with confidence."]}, "run_times": {"this_property": ["r²SCAN single point (8 atoms, 288 k-points, spin-polarised): 26 s on 4 vCPUs (Intel Xeon).", "NumPy and SciPy, dipolar sum over the spin density: 5 s on 4 vCPUs (Intel Xeon).", "r²SCAN single point with force-theorem magnetic anisotropy, continued from the converged state (8 atoms, 288 k-points, 2,304-point k-mesh for the non-self-consistent bands, spin-polarised): 4.8 min on 4 vCPUs (Intel Xeon).", "Together these used 21 vCPU-minutes."]}}